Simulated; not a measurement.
{"material": "amorphous Si₆₉Ba₂₅Al₆ oxide", "nominal_atomic_percent": {"Al": 2.21, "Ba": 9.19, "O": 63.24, "Si": 25.37}, "how_its_cells_were_made": "The learned potential PET-MAD-S 1.6 cooled 6 melts of about 98 atoms (starting temperature 4000 to 4400 K) at 87 to 97 K/ps, with its pressure corrected to DFT's, to 45% of their starting temperature, and then to 300 K in a few ps. VASP, in r²SCAN+rVV10 without spin, then relaxed each glass's atoms and volume at 0 K. Springs kept the hot anions from pairing. So fast a quench leaves more disorder than a real glass has, and the composition may really crystallise or unmix.", "cell": "Number 5 of 6. One cell's values scatter about the glass's.", "atoms_in_the_cell": {"Al": 2, "Ba": 9, "O": 62, "Si": 25}, "structure": {"method": "A learned potential's quench, last relaxed in r²SCAN+rVV10 by our DFT code.", "cubic_cell_side_angstrom": 11.532, "positions_angstrom": {"Al": [[0.77, 0.71, 3.86], [4.67, 3.98, 1.24]], "Ba": [[1.45, 0.11, 0.59], [4.24, 8.68, 8.47], [9.26, 5.56, 5.56], [1.73, 4.83, 7.06], [5.82, 0.77, 7.06], [7.71, 10.27, 2.71], [9.43, 10.25, 6.24], [1.28, 4.04, 2.9], [4.76, 7.79, 0.66]], "O": [[4.85, 11.18, 9.04], [6.88, 4.96, 7.15], [0.04, 9.2, 10.74], [7.93, 7.94, 5.72], [0.88, 10.6, 3.18], [9.97, 9.75, 3.72], [1.9, 7.63, 6.65], [8.88, 5.64, 8.2], [9.21, 10.25, 10.74], [0.54, 8.35, 4.61], [0.09, 8.33, 2.11], [4.71, 3.85, 2.98], [3.81, 1.08, 2.2], [3.2, 4.22, 9.65], [8.68, 2.22, 2.82], [2.28, 2.05, 10.97], [4.52, 6.55, 10.02], [7.71, 3.13, 0.46], [5.49, 6.71, 5.81], [3.04, 4.36, 0.8], [5.83, 5.11, 0.64], [1.56, 8.0, 9.01], [9.46, 6.99, 2.9], [10.47, 2.24, 7.51], [11.17, 0.96, 5.22], [4.91, 11.34, 0.23], [7.14, 6.3, 3.84], [9.52, 1.21, 9.79], [0.64, 1.75, 2.51], [9.22, 2.77, 5.3], [8.16, 3.13, 8.55], [4.83, 1.71, 4.57], [1.39, 6.91, 11.3], [7.07, 0.21, 10.33], [9.68, 7.92, 0.43], [7.14, 7.93, 1.79], [4.97, 2.53, 0.33], [4.39, 10.73, 3.77], [6.5, 1.15, 1.87], [5.91, 9.27, 10.51], [11.51, 9.5, 7.4], [11.13, 6.81, 7.64], [6.92, 3.19, 4.44], [8.3, 0.67, 7.54], [11.15, 5.83, 1.22], [3.22, 8.46, 4.5], [2.69, 9.24, 11.1], [5.89, 4.26, 9.27], [10.77, 5.91, 10.08], [7.7, 0.56, 4.7], [4.26, 5.47, 7.69], [2.4, 0.92, 4.51], [4.75, 9.93, 6.27], [8.78, 0.71, 0.73], [0.91, 4.26, 11.01], [8.2, 5.43, 1.47], [7.87, 5.16, 10.34], [5.82, 8.67, 4.17], [4.82, 4.1, 5.62], [1.93, 6.03, 4.63], [9.53, 8.06, 9.34], [0.1, 3.64, 5.55]], "Si": [[6.65, 7.47, 4.94], [9.09, 1.82, 8.31], [10.72, 2.36, 5.88], [3.79, 0.7, 3.79], [1.93, 7.58, 4.99], [2.43, 3.6, 11.0], [5.32, 3.24, 4.32], [4.53, 5.14, 9.33], [7.92, 1.89, 1.45], [8.11, 2.05, 4.35], [7.51, 4.61, 8.77], [7.88, 6.7, 2.42], [7.36, 4.71, 0.27], [0.68, 8.14, 7.63], [5.67, 10.83, 10.36], [10.0, 6.58, 8.85], [11.48, 9.32, 3.44], [9.98, 8.86, 10.68], [5.42, 5.29, 6.56], [5.03, 1.15, 1.09], [10.5, 7.28, 1.68], [8.63, 0.22, 10.7], [1.47, 8.39, 10.59], [4.49, 9.45, 4.79], [0.31, 5.71, 11.26]]}}, "density": {"method": "The volume that VASP's r²SCAN+rVV10 gave after the learned potential's quench.", "known_error": "It was 4% from the measured density (root mean square) in 45 oxide glasses and dense films.", "g_per_cm3": 3.23}, "thermal_conductivity": {"method": "Calculated by the harmonic theory of Allen and Feldman, in r²SCAN+rVV10 without spin, by our plane-wave PAW DFT code. That relaxed the cell's atoms again at its volume, to 0.003 eV/Å, and found its force constants by perturbation theory, at 500 eV and Γ. They were interpolated to 4×4×4 wavevectors, with the long-ranged forces of the Born charges. A mode's diffusivity sums its couplings to the others by the heat flux, and we gave that sum's delta function a Gaussian's standard deviation of 1.4 meV, which is four spacings of the lower half of the modes. The modes have Bose–Einstein statistics, and the structure is frozen at every temperature. Anharmonicity, the long free paths of sound waves, any electrons' heat and a film's interfaces are left out.", "known_error": "It usually reads low, and it failed its check on films. For about 55 bulk oxide glasses at room temperature, it gave a median 0.8 of the measured value, and 0.65 to 1.1 for eight in ten. About a quarter of those were measured as diffusivities, which we multiplied by our own heat capacities. For 19 oxide and nitride films the median was 0.8 too, but that range was 0.5 to 1.6, and it predicted the changes between one laboratory's films no better than assuming none. In–Zn and In–Ga–Zn oxides read 0.45 to 0.75, and no oxide of Hf or Zr could be checked. Other temperatures are nearly unchecked, and the cold values can be much lower still, as Si₃N₄'s was at 100 K.", "at_300_k_w_per_m_k": 0.628, "along_x_y_and_z_at_300_k_w_per_m_k": [0.609, 0.595, 0.682], "by_temperature_w_per_m_k": {"100 K": 0.328, "150 K": 0.443, "200 K": 0.525, "250 K": 0.584, "300 K": 0.628, "400 K": 0.69, "500 K": 0.729, "600 K": 0.755}}, "dielectric_response": {"method": "Perturbation theory in r²SCAN+rVV10 by our DFT code, on a shifted 2×2×2 mesh, with the ions' part from the harmonic modes at Γ. One soft mode can dominate that part in a cell.", "known_error": "These weren't themselves checked against measurements. In 356 oxide cells both constants were a median 2% above those of a method in VASP, whose static constant erred by about 25% against measured oxides. That one was 1.6 to 1.8 times too high for five of nine films with much La or Zr, and only 0.4 to 0.6 of the four highest measured constants, those of Nb₂O₅, SrTa₂O₆, LaLuO₃ and a bismuth borate.", "electronic_dielectric_constant": 2.47, "static_dielectric_constant": 7.18, "mean_born_charges_e": {"Al": 2.53, "Ba": 2.57, "O": -1.73, "Si": 3.16}}, "run_times": ["r²SCAN+rVV10 relaxation, perturbation theory with a field and Allen–Feldman sums in our DFT code (98 atoms): 421 s on 16 vCPUs (AMD EPYC)."]}